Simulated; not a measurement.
{"formula": "Hf2Rh5Al", "space_group": "Pbam", "property": "optical response and colour of a metal", "method": {"name": "r²SCAN", "program": "dft", "known_error": "In our tests on 21 metals, its reflectance near 633 nm missed the measured one by 4 percentage points in the median, but by 19 to 28 in copper, TiN and AuAl₂, and in an earlier test by 38 in VN."}, "notes": ["The spectrum is that of independent particles, without local fields or spin–orbit coupling. The free electrons' damping isn't calculated, but taken as 0.1 eV. The transitions between bands are smeared by 0.1 eV, and their lifetimes, which would smooth peaks and dips, are left out.", "A reflectance is a flat surface's at normal incidence, and the colour is that of its mirror reflection in daylight. They and ε are means over polarisations. The film is free-standing and has that mean ε, and the sunlight is AM1.5G. The sphere is far smaller than the wavelength, and a value for a range is a mean over photon energy.", "The lowest plasmon is taken as the first energy at which ε₁ rises through zero with an ε₂ under 2, or under 5 if that zero is sharp. The strongest peak of energy loss can lie far higher. Over 8 eV ε₁ often grazes zero, so the plasmon can be many eV wide, and another zero could have counted. Its energy hasn't been tested against measurement."], "values": {"unscreened_plasma_energy_of_free_electrons_eV": 3.21, "least_unscreened_plasma_energy_over_polarisations_eV": 2.51, "polarisation_of_plasmon_and_onset": "along a", "lowest_plasmon_eV": 14.54, "interband_onset_eV": null, "reflectance_percent": {"450 nm": 52, "550 nm": 52, "633 nm": 51, "650 nm": 50}, "permittivity_at_633_nm": {"ε1": 14, "ε2": 23}, "interband_ε2": {"0.5 eV": 56, "0.75 eV": 42, "1 eV": 29, "1.25 eV": 17, "1.5 eV": 17, "2 eV": 23, "3 eV": 20, "5 eV": 12}, "colour_CIELAB": {"L*": 77, "a*": -1, "b*": 0, "C*": 1}, "sunlight_absorbed_by_an_opaque_piece_percent": 47, "daylight_through_a_10_nm_film_percent": 18, "width_of_hyperbolic_range_eV": 0.0, "absorption_of_a_small_sphere_in_water_um2_per_um3": {"400 to 700 nm": 9.3, "700 to 1350 nm": 5.1}, "mean_interband_ε2_from_800_to_2500_nm": 31}, "structure": {"cell": {"a": 5.481, "b": 10.814, "c": 4.069}, "sites": [["Hf", "4g", 0.1802, 0.1394, 0], ["Rh", "2b", 0, 0, 0.5], ["Rh", "4g", 0.1864, 0.3923, 0], ["Rh", "4h", 0.0704, 0.7449, 0.5], ["Al", "2d", 0, 0.5, 0.5]], "relaxed_in": "r²SCAN", "starting_structure": "a guess, made by putting other elements into another crystal's structure, and relaxing or resizing it with learned potentials"}, "ground_state": {"method": "r²SCAN", "program": "dft", "energy_above_hull_meV_per_atom": 0, "magnetic_order": "none"}, "notes_on_the_results": {"notes": ["The free electrons' plasma energy is 3.21 eV (3.6 along a, 2.5 along b and 3.4 along c). The plasmon is given for light polarised along a, where the crystal conducts best. That polarisation's ε₁ first rises through zero at 1.09 eV, but with an ε₂ of 22 that is too damped to count as a plasmon. The lowest zero that is sharp, or has little loss, is the plasmon at 14.54 eV.", "Up to 8 eV, the mean ε₂ of the transitions between bands has a local peak of 24 at 2.2 eV. For light polarised along a, the ε₂ of the transitions between bands is already over 1 at 0.3 eV, the lowest energy that is looked at, so no onset is given. A clear window, in which it stays under 1 just above the plasmon, is looked for only where the plasmon lies under 5 eV.", "At 633 nm, depending on the polarisation, it reflects 51% along a, 53% along b and 48% along c, a contrast of 5 points.", "Between 0.5 and 5 eV, a small sphere of it in water absorbs with its most prominent peak at 1.28 eV, where its cross-section for each volume is 6.7 μm² per μm³ and ε is −0.82 + 15i for the polarisation that absorbs most. By 5 eV that cross-section has risen further, to 43. The sphere's plasmon needs ε₁ near −3.5 and a small ε₂.", "From 0.38 eV to 0.95 eV, ε₁ is negative for one polarisation and positive for another, and that is the widest of several such stretches. But to count as hyperbolic it has to be larger in size than ε₂ in both, and no such range is 0.05 eV wide. Within that stretch it comes nearest at 0.72 eV, where ε is −15 + 36i along a, 14 + 48i along b and −19 + 56i along c."]}, "run_times": {"this_property": ["r²SCAN single point with independent-particle optics (16 atoms, 240 k-points, 120-point k-mesh for the optics, 286 bands, k·p interpolation between the k-points): 5.2 min on 4 vCPUs (Intel Xeon)."]}}